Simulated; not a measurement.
{"formula": "Na2Mn2CrO6", "space_group": "C2", "property": "refractive index and optical absorption", "method": {"name": "r²SCAN+U by independent particles, moved to HSE06's gap, without excitons, local fields, phonons or spin–orbit coupling", "program": "dft", "known_error": "We have no test on magnets, and in our tests on 54 other crystals with direct gaps over 1.2 eV, it missed the refractive index measured below the gap by 3% on average."}, "notes": ["In a magnet one shift for all transitions is crude, and those within an ion's own shell, which colour many such crystals, are missing.", "The onsets share the error of HSE06's gap. In our tests on 44 magnetic insulators of 3d metals, HSE06 missed the measured gap, mostly an edge of absorption, by 0.7 eV on average, and was usually too wide.", "Coordinates of k are in the reciprocal axes of the conventional cell.", "The remaining notes are on the crystal's structure and ground state.", "In our tests on oxides, the gap in r²SCAN with a U missed measured ones by 0.5 eV on average, and was about as often too wide as too narrow.", "r²SCAN+U can choose the wrong magnetic order, or give one to a crystal that really has none.", "With a U, an order of the d orbitals can distort a crystal far more than it really does."], "structure": {"cell": {"a": 5.18, "b": 8.678, "c": 5.741, "beta": 108.85}, "sites": [["Na", "2a", 0, 0, 0], ["Na", "2a", 0, 0.3377, 0], ["Mn", "2b", 0, 0.5002, 0.5], ["Mn", "2b", 0, 0.8314, 0.5], ["Cr", "2b", 0, 0.1698, 0.5], ["O", "4c", 0.206, 0.3436, 0.6983], ["O", "4c", 0.2299, 0.6655, 0.6845], ["O", "4c", 0.2355, 0.9974, 0.6819]], "relaxed_in": "r²SCAN+U (U = 1.7 eV on Mn and 1 eV on Cr)", "starting_structure": "a calculated one from the Alexandria database"}, "values": {"refractive_index_at_long_wavelengths": 2.06, "electronic_permittivity": 4.25, "refractive_index_at_589_nm": 2.15, "refractive_index_at_589_nm_by_polarisation": {"nearly perpendicular to the ab plane": 1.92, "at 8° from a": 2.2, "along b": 2.31}, "birefringence_at_long_wavelengths": 0.327, "birefringence_at_589_nm": 0.389, "abbe_number": 15, "onset_of_direct_absorption_at_1_per_μm_eV": 3.1, "onset_above_band_gap_eV": 0.53, "onset_of_direct_absorption_at_10_per_μm_eV": 3.47, "direct_absorption_at_589_nm_per_μm": 0, "efficiency_of_an_ideal_solar_cell_0.5_μm_thick_by_direct_absorption_percent": 2.2}, "ground_state": {"method": "r²SCAN+U", "program": "dft", "energy_above_hull_meV_per_atom": 17, "magnetic_order": "ferrimagnetic"}, "notes_on_the_results": {"notes": ["Every transition is moved up by 1.47 eV, which makes the least direct gap 3.06 eV, as in HSE06. The band gap in HSE06 is 2.57 eV, and without a phonon or the flip of a spin nothing is absorbed between the two.", "The transition across r²SCAN+U's least direct gap, at a point near k = (0.26, 1, 0.21), is weak: its Kane energy 2|p|²/m is 0.01 eV, as a mean over polarisations. The first transition at that point whose mean Kane energy is 1 eV or more lies 2.14 eV higher.", "Some polarisation reaches 1 per μm at 3.08 eV, and at 3.49 eV all of them do, a spread of 0.40 eV. The first polarisation lies along b and the last at 37° from c, 90° apart. In between, the strongest absorption falls back to 0.12 per μm, at 3.33 eV.", "Up to 10 eV, the mean ε₂, smoothed by 0.1 eV, has 5 peaks, of which the lowest in energy and the most prominent are 2.3 at 3.6 eV, 3.7 at 5.4 eV, 5.8 at 7.1 eV and 5.5 at 8.3 eV.", "Sunlight (AM1.5G) offers 5.3 mA/cm² above the band gap of 2.57 eV, of which a film 500 nm thick on a mirror, with no reflection at its front, absorbs 1.1 by direct transitions. With only the radiative loss of a perfect absorber with that gap, a film's efficiency would be 2.2%.", "The remaining notes are on the crystal's structure and ground state.", "The crystal's relaxation began in space group C2/m with 11 atoms in the primitive cell, and didn't keep that symmetry.", "Against the structure on which the magnetic orders were first compared, the lowest one's relaxation shifts atoms by up to 0.11 Å."]}, "run_times": {"this_property": ["HSE06 single point with band energies (11 atoms, 63 k-points, bands at 7 k-points, spin-polarised): 36 s on 16 vCPUs (Intel Xeon).", "r²SCAN+U single point with independent-particle optics (11 atoms, 336 k-points, 168-point k-mesh for the optics, 95 bands, k·p interpolation between the k-points, spin-polarised): 52 s on 16 vCPUs (Intel Xeon).", "r²SCAN+U single point with independent-particle optics (11 atoms, 336 k-points, 1 k-point for the optics, 31 empty bands, spin-polarised): 48 s on 16 vCPUs (Intel Xeon).", "Together these used 36 vCPU-minutes."]}}